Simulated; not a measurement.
{"formula": "RbTlThCl6", "space_group": "P-31c", "property": "electric field gradients and quadrupole couplings", "method": {"name": "r²SCAN+rVV10", "program": "dft", "known_error": "In our tests on 74 crystals, 83 quadrupole couplings of various elements lay typically 10% from the measured ones, and within 25% four times in five, though small ones can be far off."}, "notes": ["The gradients are for atoms at rest. Vzz is the tensor's principal value of largest size. A coupling is the size of eQVzz/h, for the isotope's tabulated quadrupole moment Q (Stone, IAEA, INDC(NDS)-0833, 2021).", "Spin–orbit coupling is left out, which can move the gradients at and beside Tl and Th. In our tests it moved some heavy elements' by next to nothing, and Bi's in Bi₂Se₃ by over half.", "We haven't compared a gradient at Tl and Th with measurement, so the known error doesn't cover it.", "The remaining notes are on the crystal's structure and ground state.", "Without spin–orbit coupling, the gap in r²SCAN+rVV10 of a halide of Tl or Pb is typically about 10% too narrow.", "With spin–orbit coupling a gap in r²SCAN+rVV10 is usually too narrow, so it needn't be nearer the real one than the gap without."], "values": {"sites": {"Rb": {"Vzz_1e21_V_per_m2": 2.25, "asymmetry": 0.0, "isotope": "87Rb", "quadrupole_coupling_size_MHz": 7.27, "highest_NQR_line_MHz": 3.63}, "Tl": {"Vzz_1e21_V_per_m2": 7.07, "asymmetry": 0.0}, "Th": {"Vzz_1e21_V_per_m2": 9.42, "asymmetry": 0.0, "isotope": "229Th", "quadrupole_coupling_size_MHz": 708, "highest_NQR_line_MHz": 212}, "Cl": {"Vzz_1e21_V_per_m2": 3.32, "asymmetry": 0.61, "Vzz_axis": "at 17° to its shortest bond (to Th)", "isotope": "35Cl", "quadrupole_coupling_size_MHz": 6.57, "highest_NQR_line_MHz": 3.48}}}, "structure": {"cell": {"a": 7.982, "c": 11.485}, "sites": [["Rb", "2c", "1/3", "2/3", 0.25], ["Tl", "2b", 0, 0, 0], ["Th", "2d", "2/3", "1/3", 0.25], ["Cl", "12i", 0.055, 0.3846, 0.6198]], "relaxed_in": "r²SCAN+rVV10", "starting_structure": "a calculated one from the Alexandria database"}, "ground_state": {"method": "r²SCAN+rVV10", "program": "dft", "energy_above_hull_meV_per_atom": 88, "magnetic_order": "none"}, "notes_on_the_results": {"notes": ["By Löwdin's projections, Cl's p orbital along the axis of Vzz holds 1.74 electrons, and the two across it 1.86 each on average. These counts move charge from anions to cations, so they compare only between sites with like neighbours, and to about 0.03 electron. In our tests an imbalance of under 0.2 electron followed the gradient poorly."]}, "run_times": {"this_property": ["r²SCAN+rVV10 single point with electric field gradients (18 atoms, 81 k-points): 19 s on 16 vCPUs (Intel Xeon).", "r²SCAN+rVV10 single point (18 atoms, 81 k-points): 10 s on 16 vCPUs (AMD EPYC).", "Together these used 7.7 vCPU-minutes."]}}